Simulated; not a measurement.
{"formula": "La2NiPt4As3", "space_group": "P-4m2", "property": "Bader charges", "method": {"name": "r²SCAN, with Bader's analysis of the density", "program": "our DFT code", "known_error": "In our tests on over 100 crystals, our DFT code's and VASP's mean charges of an element differed by 0.01 e in the median, and by about 0.3 e at most, in perchlorates, where our DFT code's match a calculation with all the electrons."}, "notes": ["Sites are numbered by element in the order of the structure's list, and are given only where an element's atoms differ by 0.05 e or more.", "A Bader charge is not an oxidation state: in a salt it's usually smaller, and in an alloy it also counts how the atoms share the space.", "Our own script averages the atoms' charges, and gives any maximum of the density on a bond between two like atoms of a non-metal or metalloid to those atoms.", "Electrons between the atoms, as in an electride, count as an atom's unless the density has a maximum there.", "The values leave out spin–orbit coupling.", "The remaining notes are on the crystal's structure and ground state.", "r²SCAN can give a metal moments that are too large, or that the real one lacks, and can choose the wrong order."], "values": {"mean_charges_e": {"La": 1.66, "Ni": 0.11, "Pt": -0.79, "As": -0.09}, "charges_of_unlike_sites_e": {"Pt1": -0.66, "Pt2": -0.64, "Pt3": -0.93}, "mean_basin_volumes_Å3": {"La": 20.8, "Ni": 13.0, "Pt": 21.3, "As": 17.1}}, "structure": {"cell": {"a": 4.4, "c": 9.885}, "sites": [["La", "2g", 0, 0.5, 0.2478], ["Ni", "1a", 0, 0, 0], ["Pt", "1c", 0.5, 0.5, 0.5], ["Pt", "1d", 0, 0, 0.5], ["Pt", "2g", 0, 0.5, 0.8836], ["As", "1b", 0.5, 0.5, 0], ["As", "2g", 0, 0.5, 0.6337]], "relaxed_in": "r²SCAN", "starting_structure": "a calculated one from the Alexandria database"}, "ground_state": {"method": "r²SCAN", "program": "our DFT code", "energy_above_hull_meV_per_atom": 105, "magnetic_order": "antiferromagnetic"}, "run_times": {"this_property": ["Our DFT code, r²SCAN single point with Bader charges (20 atoms, 256 k-points, spin-polarised): 2.8 min on 16 vCPUs (Intel Xeon)."]}}